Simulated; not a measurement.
{"formula": "Ba5AlMo2O11", "space_group": "Pnma", "property": "relaxed structure and formation energy", "method": {"name": "r²SCAN+U (U = 2.7 eV on Mo)", "program": "dft", "known_error": "On oxides and halides with a U in our tests, it missed measured formation enthalpies by 0.03 eV per atom and volumes by 1% on average. Its competing phases and elements may have used any of our builds. Put on one zero, their energies agreed within 0.13 meV per atom in nine of ten, but about one magnetic run in fifty ended in another state."}, "notes": ["A learned potential took the relaxation's first steps, and DFT finished it. No distortion of lower symmetry was looked for, except any that an order of spins or orbitals brings, so the crystal may be unstable against one.", "The hull is built from a list of measured and predicted phases of these elements, in the same method. Most of those were relaxed by a learned potential and then loosely by DFT, which in a few left the potential's cell as it was.", "The energies of the metals with a U, and of O₂, F₂ and Cl₂, each have a shift that is fitted to measured formation enthalpies.", "A label such as Ba1 counts that element's sites, in the structure's order.", "The formation energy is relative to bcc Ba, fcc Al, Mo's fitted energy and O₂'s fitted energy.", "Our list of phases has no other structure of this formula, so none was compared.", "Its gap is called direct or indirect in the zone of the magnetic cell, which is twice as large as the crystal's primitive cell and folds its bands.", "The gap in r²SCAN+U may be too narrow, but a U on Mo or W can also open a gap in a crystal that is really a metal.", "r²SCAN+U can choose the wrong magnetic order, or give one to a crystal that really has none."], "caution": "Some of these results are doubtful; see the notes after them.", "structure": {"cell": {"a": 18.86, "b": 5.885, "c": 11.128}, "sites": [["Ba", "4c", 0.025, 0.25, 0.1105], ["Ba", "4c", 0.0657, 0.25, 0.4724], ["Ba", "4c", 0.2548, 0.25, 0.8658], ["Ba", "4c", 0.3256, 0.25, 0.54], ["Ba", "4c", 0.3603, 0.25, 0.1809], ["Al", "4c", 0.1881, 0.25, 0.2296], ["Mo", "4c", 0.0711, 0.25, 0.7947], ["Mo", "4c", 0.4353, 0.25, 0.7903], ["O", "4c", 0.1524, 0.25, 0.687], ["O", "4c", 0.2276, 0.25, 0.087], ["O", "4c", 0.2487, 0.25, 0.3478], ["O", "4c", 0.4036, 0.25, 0.9538], ["O", "4c", 0.4722, 0.25, 0.6136], ["O", "8d", 0.0158, 0.0189, 0.6783], ["O", "8d", 0.0999, 0.0034, 0.8843], ["O", "8d", 0.1346, 0.0052, 0.2419]], "relaxed_in": "r²SCAN+U (U = 2.7 eV on Mo)", "before_relaxation": {"source": "a guess, made by putting other elements into another crystal's structure, and relaxing or resizing it with learned potentials", "space_group": "Pnma", "cell": {"a": 18.424, "b": 5.852, "c": 11.251}, "sites": [["Ba", "4c", 0.0272, 0.25, 0.1007], ["Ba", "4c", 0.0693, 0.25, 0.468], ["Ba", "4c", 0.2501, 0.25, 0.867], ["Ba", "4c", 0.3257, 0.25, 0.5387], ["Ba", "4c", 0.3636, 0.25, 0.1831], ["Al", "4c", 0.1874, 0.25, 0.2303], ["Mo", "4c", 0.064, 0.25, 0.7881], ["Mo", "4c", 0.4382, 0.25, 0.7889], ["O", "4c", 0.1482, 0.25, 0.685], ["O", "4c", 0.2264, 0.25, 0.0888], ["O", "4c", 0.2482, 0.25, 0.3483], ["O", "4c", 0.4074, 0.25, 0.95], ["O", "4c", 0.4663, 0.25, 0.6118], ["O", "8d", 0.0146, 0.0064, 0.6749], ["O", "8d", 0.0987, 0.0131, 0.8873], ["O", "8d", 0.1335, 0.001, 0.2445]]}}, "values": {"formation_energy_eV_per_atom": -2.865, "energy_above_hull_meV_per_atom": 13, "band_gap_eV": 1.36, "gap_is_direct": true, "least_direct_gap_eV": 1.36, "density_g_per_cm3": 5.82, "volume_Å3_per_atom": 16.25, "magnetic_order": "antiferromagnetic", "kind_of_order_is_decided_in_this_method": true, "net_moment_μB_per_formula_unit": 0.0, "dimensions_of_bonding": 3, "is_polar": false, "nearest_neighbours_Å": {"Al–O": 1.74, "Mo–O": 1.84, "Ba–O": 2.51}, "neighbours": {"Ba1": "11 O at 2.69 to 3.23 Å [1 more O at 3.83 Å]", "Ba2": "10 O at 2.77 to 3.22 Å [1 more O at 3.72 Å]", "Ba3": "9 O at 2.51 to 3.27 Å", "Ba4": "9 O (8 at 2.58 to 3.15 and 1 at 3.65 Å), 1 Mo at 3.47 Å and 2 Al at 3.63 Å", "Ba5": "9 O at 2.66 to 2.95 Å", "Al": "4 O (1 at 1.74, 1 at 1.75 and 2 at 1.76 Å) [AlO₄ tetrahedron]", "Mo1": "6 O at 1.84 to 2.15 Å [MoO₆ octahedron, uneven bonds, angles 79 to 104°]", "Mo2": "6 O (1 at 1.91, 4 at 2.07 and 1 at 2.09 Å) [MoO₆ octahedron, angles 82 to 94°]", "O1": "1 Mo at 1.95 Å and 5 Ba (4 at 2.77 to 2.95 and 1 at 3.65 Å)", "O2": "1 Al at 1.75 Å and 4 Ba (1 at 2.51, 1 at 2.71 and 2 at 3.15 Å)", "O3": "1 Al at 1.74 Å and 4 Ba (1 at 2.58, 1 at 2.81 and 2 at 2.95 Å)", "O4": "1 Mo at 1.91 Å and 5 Ba at 2.66 to 3.16 Å", "O5 and O6": "2 Mo at 2.07 to 2.15 Å (81° apart) and 4 Ba at 2.69 to 2.94 Å", "O7": "1 Mo at 1.84 Å and 5 Ba (3 at 2.68 to 2.81 and 2 at 3.23 to 3.27 Å)", "O8": "1 Al at 1.76 Å, 1 Mo at 2.07 Å (Al–O–Mo 168°) and 4 Ba at 2.80 to 3.22 Å"}, "shortest_distances_of_other_pairs_Å": {"Mo–Mo": 2.73, "Ba–Al": 3.29, "Ba–Mo": 3.46, "Al–Mo": 3.81, "Ba–Ba": 3.84}, "lowest_mixture_of_other_formulas": [{"formula": "Ba2MoO4", "space_group": "Immm", "share_of_atoms": 0.553, "formation_energy_eV_per_atom": -2.735, "structure_is_from": "Alexandria"}, {"formula": "Ba2MoO5", "space_group": "Pna2_1", "share_of_atoms": 0.21, "formation_energy_eV_per_atom": -2.771, "structure_is_by_analogy": true}, {"formula": "Ba3Al4O9", "space_group": "P-1", "share_of_atoms": 0.168, "formation_energy_eV_per_atom": -3.356, "structure_is_by_analogy": true}, {"formula": "Ba4Al2O7", "space_group": "Cmce", "share_of_atoms": 0.068, "formation_energy_eV_per_atom": -3.185, "structure_is_from": "the Materials Project"}], "energy_above_that_mixture_meV_per_atom": 13}, "notes_on_the_results": {"notes": ["Through its 9 to 11 O, each Ba shares faces with 5 to 7 Ba and 1 to 5 Mo, edges with 1 to 4 Ba and 1 to 2 Al, and corners with 4 to 10 Ba, 0 to 1 Al and 0 to 4 Mo. Through its 4 O, Al shares edges with 7 Ba, and corners with 2 Ba and 2 Mo. Through its 6 O, Mo1 shares faces with 7 Ba and 1 Mo, and corners with 6 Ba. Through its 6 O, Mo2 shares faces with 7 Ba and 1 Mo, and corners with 4 Ba and 2 Al.", "The relaxed crystal is itself among the listed phases, one built by analogy with a form of Ba₅AlRu₂O₁₁.", "Occupations of the d shells' natural orbitals, out of 1 for each spin, with U = 2.7 eV on Mo: Mo1, majority 0.94, 0.40 × 2, 0.35, 0.34 and minority 0.38 × 2, 0.33, 0.32, 0.28; Mo2, majority 0.98, 0.92, 0.37, 0.34, 0.30 and minority 0.34, 0.31, 0.23 × 2, 0.18.", "The electrons with a U may settle in several states, and this is the lowest that a search found in this cell.", "A U works against bonds between atoms of Mo or W, and favours moments in their place: in our tests with r²SCAN, it removed the pairs of MoO₂'s measured structure, and took the real La₂Mo₂O₇ from 9 to 67 meV per atom above the hull. This crystal has such bonds, so its energy above the hull is probably too high. Here such atoms have moments and lie near enough to bond, so those moments, the structure and any gap may be false."]}, "run_times": {"relaxation_and_ground_state": ["The learned potential PET-MAD, first guess at the structure, which DFT may not use (76 atoms): 20 s on 4 vCPUs (AMD EPYC).", "r²SCAN+U single point, 23 runs: from 15 s (76 atoms, 8 k-points, light settings) to 5.8 min (152 atoms, 18 k-points, spin-polarised) on 16 vCPUs, summing to 30 min.", "r²SCAN+U search for the lowest filling of the orbitals, 2 runs (spin-polarised, light settings): 3.3 min (152 atoms, 2 k-points) and 21 min (76 atoms, 4 k-points) on 16 vCPUs (Intel Xeon).", "r²SCAN+U relaxation, 3 runs (76 atoms): from 75 s (8 k-points, 11 steps) to 2.6 min (36 k-points, 8 steps) on 16 vCPUs (Intel Xeon), summing to 6.2 min.", "r²SCAN+U single point, 30 runs (spin-polarised, light settings): from 76 s to 3.6 min (both of those: 76 atoms, 8 k-points) on 16 vCPUs, summing to 78 min.", "r²SCAN+U single point with band energies, 2 runs (152 atoms, 18 k-points, spin-polarised): 6.7 min (bands at 25 k-points) and 9.4 min (bands at 22 k-points) on 16 vCPUs (Intel Xeon).", "Together these used 41 vCPU-hours."]}}